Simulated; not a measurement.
{"formula": "Ho4Co3Ga16", "space_group": "P4/mmm", "property": "relaxed structure and formation energy", "method": {"name": "r²SCAN", "program": "our DFT code", "known_error": "On compounds of trivalent lanthanides with 4f in the core in our tests, it missed measured volumes by 1.5% and five formation enthalpies by 0.1 eV per atom on average. Its competing phases and elements may have used any of our builds. Put on one zero, their energies agreed within 0.13 meV per atom in nine of ten, but about one magnetic run in fifty ended in another state."}, "notes": ["A learned potential took the relaxation's first steps, and DFT finished it. No distortion of lower symmetry was looked for, except any that an order of spins or orbitals brings, so the crystal may be unstable against one.", "The hull is built from a list of measured and predicted phases of these elements, in the same method. Most of those were relaxed by a learned potential and then loosely by DFT, which in a few left the potential's cell as it was.", "The states at the Fermi level are averaged over about 0.1 eV.", "A label such as Co1 counts that element's sites, in the structure's order.", "The formation energy is relative to hcp Ho (taken without spin, though weak 5d moments would lower that metal by about 20 meV per atom in r²SCAN with 4f frozen), ferromagnetic fcc Co (lower in r²SCAN than its usual form) and α-Ga.", "Our list of phases has no other structure of this formula, so none was compared.", "Ho is calculated as trivalent, with its 4f electrons held in the core, so their moment and levels are left out. Its PAW file is pslibrary's, regenerated with an added f projector that was set by agreement with VASP.", "Holding 4f in the core leaves false steps in formation energy from one lanthanide to the next. The energy above the hull mostly cancels these steps. r²SCAN puts the magnetic metals Cr, Fe and Co too low in energy beside many of their compounds, so one that has been made can seem unstable, most of all where that element is among its competing phases. In our tests, the formation energies of CoSb, Co₂P, Zr₂Co, HfCo₂, FeGe, FeSi and Cr₃Si lay about 0.1 to 0.2 eV per atom above measured ones, but those of Pt's alloys with Cr or Fe (CrPt₃, FePt, FePt₃ and Fe₃Pt) lay about as far below. A frozen 4f shell overstates the lanthanides' contraction."], "values": {"formation_energy_eV_per_atom": -0.521, "energy_above_hull_meV_per_atom": 0, "band_gap_eV": 0.0, "states_at_fermi_level_per_eV_per_atom": 0.16, "unenhanced_sommerfeld_coefficient_mJ_per_K2_per_mol_of_atoms": 0.39, "density_g_per_cm3": 8.35, "volume_Å3_per_atom": 16.88, "magnetic_order_without_4f_moments": "none", "dimensions_of_bonding": 3, "is_polar": false, "nearest_neighbours_Å": {"Co–Ga": 2.36, "Ga–Ga": 2.53, "Ho–Ga": 2.96}, "neighbours": {"Ho": "12 Ga at 2.96 to 3.01 Å", "Co1": "6 Ga (4 at 2.36 and 2 at 2.40 Å) [octahedron]", "Co2": "8 Ga at 2.46 Å [cube]", "Ga1 and Ga3": "1 Co at 2.36 to 2.40 Å, 4 Ga at 2.61 to 2.81 Å and 4 Ho at 2.99 to 3.01 Å", "Ga2": "8 Ga (4 at 2.81 and 4 at 2.97 Å) and 4 Ho at 2.98 Å [cuboctahedron]", "Ga4": "2 Co at 2.46 Å, 7 Ga at 2.53 to 2.98 Å and 2 Ho at 2.96 Å"}, "shortest_distances_of_other_pairs_Å": {"Ho–Co": 3.34}, "lowest_mixture_of_other_formulas": [{"formula": "HoCoGa5", "space_group": "P4/mmm", "share_of_atoms": 0.685, "formation_energy_eV_per_atom": -0.46, "structure_is_from": "the Materials Project"}, {"formula": "HoGa2", "space_group": "P6/mmm", "share_of_atoms": 0.163, "formation_energy_eV_per_atom": -0.751, "structure_is_from": "the Materials Project"}, {"formula": "Ho2Co3Ga9", "space_group": "Cmcm", "share_of_atoms": 0.152, "formation_energy_eV_per_atom": -0.464, "structure_is_from": "the Materials Project"}], "energy_above_that_mixture_meV_per_atom": -12}, "structure": {"cell": {"a": 5.953, "c": 10.958}, "sites": [["Ho", "4i", 0, 0.5, 0.1951], ["Co", "1a", 0, 0, 0], ["Co", "2e", 0, 0.5, 0.5], ["Ga", "2g", 0, 0, 0.2189], ["Ga", "2h", 0.5, 0.5, 0.1936], ["Ga", "4j", 0.2808, 0.2808, 0], ["Ga", "8r", 0.2495, 0.2495, 0.3846]], "relaxed_in": "r²SCAN", "before_relaxation": {"source": "a calculated one from the Materials Project", "space_group": "P4/mmm", "cell": {"a": 5.952, "c": 10.953}, "sites": [["Ho", "4i", 0, 0.5, 0.1951], ["Co", "1a", 0, 0, 0], ["Co", "2e", 0, 0.5, 0.5], ["Ga", "2g", 0, 0, 0.2189], ["Ga", "2h", 0.5, 0.5, 0.1949], ["Ga", "4j", 0.2811, 0.2811, 0], ["Ga", "8r", 0.2495, 0.2495, 0.3846]]}}, "notes_on_the_results": {"notes": ["The relaxed crystal is itself among the listed phases, one from the Materials Project, and the Materials Project or the COD lists a sample in its space group.", "No lower state came from starting with parallel or opposed spins."]}, "run_times": {"relaxation_and_ground_state": ["The learned potential PET-OMat, first guess at the structure, which DFT may not use (23 atoms): 11 s on 4 vCPUs (AMD EPYC).", "Our DFT code, r²SCAN single point, 3 runs (23 atoms): from 21 s (108 k-points, light settings) to 26 s (32 k-points, spin-polarised) on 4 vCPUs (AMD EPYC), summing to 71 s.", "Our DFT code, r²SCAN single point, 9 runs: from 13 s (23 atoms, 100 k-points, spin-polarised, light settings) to 82 s (46 atoms, 54 k-points, spin-polarised, light settings) on 16 vCPUs (AMD EPYC), summing to 4.8 min.", "Our DFT code, r²SCAN relaxation (23 atoms, 100 k-points, 5 steps): 20 s on 16 vCPUs (AMD EPYC).", "Our DFT code, r²SCAN single point with band energies (23 atoms, 128 k-points, bands at 65 k-points): 21 s on 16 vCPUs (AMD EPYC).", "Together these used 93 vCPU-minutes."]}}